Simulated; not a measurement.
{"material": "amorphous Zr₅₁Mo₄₉", "nominal_atomic_percent": {"Mo": 49.0, "Zr": 51.0}, "how_its_cells_were_made": "The learned potential PET-MAD-S 1.6 cooled 6 melts of about 100 atoms (starting temperature 1800 to 2100 K) at 14 to 17 K/ps, with its pressure corrected to DFT's, to 45% of their starting temperature, and then to 300 K in a few ps. VASP, in r²SCAN at one k-point, without spin, then relaxed each glass's atoms and volume at 0 K. So fast a quench leaves more disorder than a real glass has, and the composition may really crystallise or unmix.", "cell": "Number 2 of 6. One cell's values scatter about the glass's.", "atoms_in_the_cell": {"Mo": 49, "Zr": 51}, "structure": {"method": "A learned potential's quench, relaxed in r²SCAN by VASP.", "cubic_cell_side_angstrom": 12.49, "positions_angstrom": {"Mo": [[0.49, 8.53, 3.58], [10.93, 6.61, 4.05], [2.92, 2.46, 0.26], [0.88, 3.52, 5.63], [7.43, 3.13, 2.43], [0.65, 0.64, 8.94], [7.63, 1.31, 4.21], [2.43, 0.67, 2.2], [10.72, 0.35, 1.01], [2.53, 6.28, 7.32], [0.98, 2.95, 10.56], [0.23, 5.99, 2.05], [10.34, 6.48, 8.66], [8.67, 11.79, 9.46], [11.79, 4.08, 3.59], [9.68, 9.34, 7.52], [1.94, 8.74, 8.29], [10.72, 0.41, 7.79], [11.23, 5.06, 6.24], [4.4, 4.6, 0.76], [8.8, 11.05, 11.86], [8.46, 2.27, 10.22], [7.61, 10.8, 3.61], [7.36, 5.25, 1.01], [1.77, 11.6, 4.41], [4.54, 10.57, 5.39], [10.95, 8.18, 1.92], [5.03, 4.89, 7.8], [9.36, 10.34, 1.78], [5.17, 11.96, 3.08], [6.79, 6.11, 5.7], [1.44, 8.32, 10.88], [9.23, 7.01, 6.08], [6.55, 3.59, 9.24], [1.13, 10.83, 9.88], [2.17, 10.65, 0.03], [11.21, 4.12, 10.89], [3.65, 4.27, 5.33], [11.85, 8.61, 9.24], [1.06, 8.33, 0.94], [6.05, 0.01, 5.66], [9.22, 2.74, 0.05], [4.24, 12.45, 0.55], [0.2, 1.57, 3.21], [11.1, 11.15, 9.66], [3.0, 0.87, 10.38], [4.43, 9.16, 7.66], [9.89, 2.44, 2.53], [5.87, 7.12, 1.09]], "Zr": [[7.09, 7.14, 8.29], [11.43, 3.12, 8.28], [2.29, 3.76, 2.77], [8.6, 4.49, 7.57], [2.35, 2.89, 7.82], [3.83, 8.37, 0.01], [4.46, 7.11, 5.83], [8.63, 7.92, 0.17], [5.37, 8.62, 3.43], [8.71, 4.67, 4.32], [1.89, 5.48, 12.24], [8.84, 11.69, 6.14], [2.28, 9.06, 5.47], [2.79, 11.79, 7.41], [7.71, 0.42, 1.42], [11.45, 9.94, 12.08], [3.31, 1.45, 5.02], [1.34, 5.98, 4.82], [12.1, 7.67, 6.59], [9.15, 8.77, 10.02], [3.03, 10.13, 2.54], [0.03, 10.99, 2.25], [0.71, 5.7, 9.16], [12.33, 3.04, 0.8], [10.3, 12.39, 3.72], [6.34, 10.18, 0.99], [8.7, 5.21, 10.79], [3.02, 6.84, 2.58], [7.88, 1.42, 7.65], [5.89, 5.84, 11.03], [10.02, 5.25, 1.43], [3.9, 10.56, 10.15], [3.67, 3.82, 10.29], [8.16, 7.59, 3.15], [10.25, 2.39, 5.51], [0.86, 0.33, 12.16], [10.85, 1.2, 10.82], [11.51, 6.78, 11.64], [6.26, 9.01, 10.62], [10.23, 9.43, 4.61], [6.11, 3.17, 5.82], [6.37, 12.41, 10.92], [0.35, 0.93, 5.98], [3.8, 7.01, 9.6], [4.96, 2.19, 2.57], [6.06, 2.76, 12.06], [12.32, 10.65, 6.88], [4.94, 1.37, 8.4], [7.2, 9.1, 5.85], [5.5, 5.24, 3.37], [6.43, 10.92, 8.13]]}}, "density": {"method": "The volume that VASP's r²SCAN gave after the learned potential's quench.", "known_error": "Against 31 measured amorphous metals it was 3% high on average, and its root-mean-square error in a change was 9%.", "g_per_cm3": 7.97}, "resistivity": {"method": "Calculated by the Kubo–Greenwood formula, in r²SCAN without spin, by our plane-wave PAW DFT code, at 500 eV on a shifted 3×3×3 mesh. The formula's delta function is broadened to a half-width of 0.1 eV at 1/e of its height. The conductivity is averaged over the axes. The structure is VASP's relaxed one, with no thermal motion, so the temperature enters only by the Fermi function. Spin–orbit coupling, localisation beyond the cell, and a real sample's impurities, voids and surfaces are left out.", "known_error": "It narrowly missed our bar on 93 measured amorphous metals with under 40% of Mn, Fe and Co. It was about 10% low on average, and the root-mean-square error of the logarithm was 26% (32% among films), against 53% for one constant. By a split made afterwards, the 71 that are based on transition metals give 21% against 28%, with 83% of clearly different pairs in the right order, where our bar is 85%. All ten that measure over 300 µΩ cm came out at 0.4 to 0.7 of that. Only one of the 93 held nitrogen, and none was a boride or phosphide of an early transition metal.", "cautions": ["Some of these results are doubtful; see the notes after them."], "at_300_k_microohm_cm": 128.0, "at_other_broadenings_microohm_cm": {"0.05 eV": 135.0, "0.2 eV": 124.0, "0.4 eV": 120.0}, "notes_on_the_results": {"cautions": ["In this cell, the program found no broadening at which the conductivity is level at 300 K.", "Among the checked alloys that were calculated at 100 to 200 µΩ cm, one constant did as well as this method (22%), so a small difference from another such alloy may not be real."]}}, "density_of_states": {"method": "Our sums over the same levels, in r²SCAN without spin, by our plane-wave PAW DFT code, each broadened by exp(−x²/s²) with s = 0.15 eV, and counting both spins.", "known_error": "It wasn't checked against measurements. A measured Sommerfeld coefficient is larger than the bare one, by the electrons' coupling to vibrations and spins.", "at_the_fermi_level_per_ev_and_atom": 0.95}, "run_times": ["r²SCAN ground state and Kubo–Greenwood sums in our DFT code (100 atoms): 399 s on 16 vCPUs (AMD EPYC)."]}